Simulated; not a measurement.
{"formula": "PdPt2Al2", "space_group": "P4/mbm", "property": "electric field gradients and quadrupole couplings", "method": {"name": "r²SCAN", "program": "our DFT code", "known_error": "These runs use's own PAW data, which differ from the ground state's."}, "notes": ["The gradients are for atoms at rest. Vzz is the tensor's principal value of largest size. A coupling is the size of eQVzz/h, for the isotope's tabulated quadrupole moment Q (Stone, IAEA, INDC(NDS)-0833, 2021).", "Spin–orbit coupling is left out, which can move the gradients at and beside Pt. In our tests it moved some heavy elements' by next to nothing, and Bi's in Bi₂Se₃ by over half.", "We haven't compared a gradient at Pt with measurement, so the known error doesn't cover it."], "caution": "Some of these results are doubtful; see the notes after them.", "structure": {"cell": {"a": 7.326, "c": 2.79}, "sites": [["Pd", "2a", 0, 0, 0], ["Pt", "4g", 0.1381, 0.6381, 0], ["Al", "4h", 0.3393, 0.8393, 0.5]], "relaxed_in": "r²SCAN", "starting_structure": "a calculated one from the Alexandria database"}, "values": {"sites": {"Pd": {"Vzz_1e21_V_per_m2": 2.38, "asymmetry": 0.0, "isotope": "105Pd", "quadrupole_coupling_size_MHz": 38.0, "highest_NQR_line_MHz": 11.4}, "Pt": {"Vzz_1e21_V_per_m2": -7.16, "asymmetry": 0.55, "Vzz_axis": "along c (towards a neighbouring Pt)"}, "Al": {"Vzz_1e21_V_per_m2": -2.5, "asymmetry": 0.69, "isotope": "27Al", "quadrupole_coupling_size_MHz": 8.87, "highest_NQR_line_MHz": 2.47}}}, "ground_state": {"method": "r²SCAN", "program": "our DFT code", "energy_above_hull_meV_per_atom": 68, "magnetic_order": "none"}, "notes_on_the_results": {"notes": ["By Löwdin's projections in our DFT code, Pt's d orbitals hold 9.05 electrons, and dxy + dx²−y² − (dxz + dyz)/2 − dz² is +0.07, with z along the axis of Vzz. These counts move charge from anions to cations, so they compare only between sites with like neighbours, and to about 0.03 electron. A positive imbalance makes Vzz more positive, but uneven p orbitals, which aren't counted, often outweigh it.", "The gradient at Pd and Pt is what is left of large parts that cancel. In our repeats of gradients over 0.3 × 10²¹ V/m² that passed our other checks, our DFT code's and VASP's sizes differed by over a quarter at 3 of 36 sites of Pd.", "At Pd and Al, a coarser mesh of k-points may change the gradient by up to a quarter, or by 0.04 × 10²¹ V/m² where it is small."]}, "run_times": {"this_property": ["Our DFT code, r²SCAN single point with electric field gradients (10 atoms, 2,560 k-points): 1.9 min on 4 vCPUs (Intel Xeon).", "Our DFT code, r²SCAN single point with electric field gradients on a coarser k-mesh as a check (10 atoms, 1,152 k-points): 47 s on 4 vCPUs (Intel Xeon).", "Our DFT code, r²SCAN single point (10 atoms, 576 k-points): 33 s on 4 vCPUs (Intel Xeon).", "Together these used 13 vCPU-minutes."]}}